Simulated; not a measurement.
{"series": "Al(CH3)3* + MoOCl4* → Al(CH3)3Cl* + MoOCl3*, on the clean faces of conductors", "what_changes": "the face", "about": "These values are gathered from the members' own records, and the series may have further members that aren't given here. A pair of members is compared in the methods that have both. The methods disagree on it if two put it in opposite orders, each by more than any stated margin, and it's otherwise too close to tell if one is within that margin. Signs are counted likewise. A percentage is null where the mean size is within the margin. Agreement between methods doesn't show that they're right.", "quantities": [{"quantity": "the reaction's energy, in eV", "methods_and_checks": ["Plane-wave PAW DFT. rev-vdW-DF2 made the structures and vibrations, from starts that learned potentials proposed, and r²SCAN+rVV10, optB88-vdW and RPBE are single points on those structures. optB88-vdW is close kin to rev-vdW-DF2, so their agreement shows little, and RPBE has no dispersion, so it binds large fragments too weakly. A star marks what is adsorbed. Each fragment is alone in its cell on a clean face, where a film that grows is crowded and rough. Energies are electronic, with no zero-point energy unless they say so. Against 9 binding energies of H, O and small molecules on Ru, Rh and Ir, derived from measurements, the mean absolute error was 0.33 eV (29% of the mean size) in rev-vdW-DF2, 0.49 (43%) in r²SCAN+rVV10, 0.33 (29%) in optB88-vdW and 0.29 (25%) in RPBE. In rev-vdW-DF2, all of them were too strong. RPBE's error is mostly that of NH₃ and two alkanes, which it binds too weakly or not at all. In rev-vdW-DF2, 7 differences between them of over 0.2 eV (0.61 on average) were 25% off, and 100% had the right sign. So rev-vdW-DF2 missed our pass mark (0.2 eV and 25%, with differences under 50% off and 85% right in sign). Trends between faces are barely tested. No measured case had a halogen, a precursor or a large ligand, or was on Mo or a compound. In all 26 whole reactions that were checked against tabulated enthalpies (of metal halides, carbonyls and RuO₄), all four methods put the way from the gaseous precursor to the film too far uphill, by a mean 1.6 to 1.9 eV a molecule (47% to 57% of the mean size). Their spread doesn't show this error, and how it's shared among the steps is unknown."], "members": [{"member": "Mo(110)", "note": "Al(CH3)3Cl* has a pose 1.23 eV lower in rev-vdW-DF2 that counts as broken, though its Al–C distance is only 2.76 Å, so its energy depends on where a bond is taken to end.", "rev-vdW-DF2": 0.14, "r²SCAN+rVV10": 0.26, "optB88-vdW": -0.03, "RPBE": -0.19}, {"member": "Mo(321)", "rev-vdW-DF2": -0.31, "r²SCAN+rVV10": -0.33, "optB88-vdW": -0.3, "RPBE": -0.22}], "agreement": {"margin": 0.05, "all methods but RPBE": {"on_each_member's_sign": {"agree": 1, "disagree": 0, "too_close_to_tell": 1}, "on_each_pair's_order": {"agree": 1, "disagree": 0}}, "all methods": {"on_each_member's_sign": {"agree": 1, "disagree": 1}, "on_each_pair's_order": {"agree": 0, "disagree": 0, "too_close_to_tell": 1}}, "r²SCAN+rVV10 against rev-vdW-DF2": {"on_each_member's_sign": {"agree": 2, "disagree": 0}, "on_each_pair's_order": {"agree": 1, "disagree": 0}, "mean_difference": 0.05, "mean_absolute_difference_as_percent_of_the_mean_size": 31.1, "mean_absolute_difference_in_changes_between_members_as_percent_of_their_mean_size": 31.1}, "optB88-vdW against rev-vdW-DF2": {"on_each_member's_sign": {"agree": 1, "disagree": 0, "too_close_to_tell": 1}, "on_each_pair's_order": {"agree": 1, "disagree": 0}, "mean_difference": -0.08, "mean_absolute_difference_as_percent_of_the_mean_size": 40.0, "mean_absolute_difference_in_changes_between_members_as_percent_of_their_mean_size": 40.0}, "RPBE against rev-vdW-DF2": {"on_each_member's_sign": {"agree": 1, "disagree": 1}, "on_each_pair's_order": {"agree": 0, "disagree": 0, "too_close_to_tell": 1}, "mean_difference": -0.12, "mean_absolute_difference_as_percent_of_the_mean_size": 93.3, "mean_absolute_difference_in_changes_between_members_as_percent_of_their_mean_size": 93.3}}}]}